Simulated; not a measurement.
{"formula": "NaHoSiO4", "space_group": "Pnma", "property": "band gap", "method": {"name": "HSE06, without phonons or spin–orbit coupling", "program": "our DFT code"}, "notes": ["Real 4f levels can lie within the gap, and absorb light below it.", "Coordinates of k are in the reciprocal axes of the conventional cell.", "The remaining notes are on the crystal's structure and ground state.", "Ho is calculated as trivalent, with its 4f electrons held in the core, so their moment and levels are left out. Its PAW file is pslibrary's, regenerated with an added f projector that was set by agreement with VASP."], "caution": "The crystal's structure or ground state is in some doubt; see the notes after the results.", "structure": {"cell": {"a": 11.113, "b": 6.373, "c": 5.115}, "sites": [["Na", "4a", 0, 0, 0], ["Ho", "4c", 0.22, 0.25, 0.4988], ["Si", "4c", 0.4003, 0.25, 0.0618], ["O", "4c", 0.0379, 0.25, 0.3322], ["O", "4c", 0.387, 0.25, 0.7483], ["O", "8d", 0.1715, 0.5512, 0.7022]], "relaxed_in": "r²SCAN", "starting_structure": "a guess, made by putting other elements into another crystal's structure, and relaxing or resizing it with learned potentials"}, "values": {"band_gap_eV": 6.06, "gap_type": "indirect", "valence_top_at": "zone-boundary point k = (0.5, 0, 0.5)", "conduction_bottom_at": "Γ", "least_direct_gap_eV": 6.23, "least_direct_gap_at": "Γ"}, "ground_state": {"method": "r²SCAN", "program": "our DFT code", "energy_above_hull_meV_per_atom": 0, "band_gap_eV": 4.97, "magnetic_order_without_4f_moments": "none"}, "notes_on_the_results": {"notes": ["The remaining notes are on the crystal's structure and ground state.", "Learned potentials relaxed some other structures of this formula and put them higher, and DFT didn't calculate them, so one may still be lower."], "on_the_method": {"known_error": "In our tests on 19 crystals other than halides to which it gave over 6 eV, HSE06 missed the measured gap, mostly an edge of absorption, by 0.65 eV on average, and was usually too narrow."}}, "run_times": {"this_property": ["Our DFT code, HSE06 single point with band energies (28 atoms, 18 k-points, bands at 6 k-points): 3.5 min on 16 vCPUs (Intel Xeon)."]}}